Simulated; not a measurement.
{"title": "On bare bixbyite Y₂O₃(111), one Y atom takes 1 tfac", "sort": "removal by an acid", "process": "A model of a step in thermal atomic layer etching. Materials and reagents are varied systematically, so this pair needn't be a known or workable etch.", "surface": "bare bixbyite Y₂O₃(111). The reacting atom is one of the top Y atoms, chosen for its low coordination. It starts with 5 O as neighbours.", "notation": "Each energy is that of its equation's right side less the left, so it's negative where energy is released. What isn't in square brackets is a gas. tfac is trifluoroacetylacetonate.", "series": [{"series": "On oxides, a metal atom takes 1 tfac", "what_changes": "the surface", "here": "bare bixbyite Y₂O₃(111)"}, {"series": "On the (111) face of a bixbyite oxide, a metal atom takes 1 tfac", "what_changes": "the compound", "here": "Y₂O₃"}, {"series": "On bare bixbyite Y₂O₃(111), one Y atom takes 1 of an anionic ligand", "what_changes": "the ligand", "here": "tfac"}, {"series": "On bare bixbyite Y₂O₃(111), one Y atom takes one tfac after another", "what_changes": "their number", "here": 1}], "method": {"slab": "The slab was cut from the bulk crystal, with 3 trilayers, of which the lowest is held. Its back is bare and relaxed. For this record DFT relaxed all but the 40 held atoms of the slab's 120 (Y₄₈O₇₂), in a periodic cell of 14.97 by 14.97 Å at 120° (1.94 nm²) that is 27.5 Å high.", "dft": "Plane-wave PAW DFT in our DFT code, with a cutoff of 570 eV (around which the plane waves fade out), the Γ point alone, Gaussian smearing of 0.02 eV and a dipole correction. Each gas is one molecule in a box, at the same cutoff. Structures were converged on r²SCAN+rVV10's own forces, to 0.03 eV/Å unless a doubt says otherwise, by our optimiser, in which a learned potential only chooses the next point. Each energy is then a single point with a search for lower electronic states, magnetic ones included. The values in HSE06-D3(BJ), rev-vdW-DF2, RPBE and ωB97M-V are such single points on r²SCAN+rVV10's structures, and not those methods' own minima or saddles. RPBE has no dispersion term, so can put a state that dispersion binds, as it does a large adsorbed molecule, far too high.", "search": "Each changed surface was searched with the potential PET-MAD-S 1.6, learned from r²SCAN without spin, with D3(BJ) added, in 432 relaxations from random starts, short hot dynamics, ligands placed anew, hops of anions and hops of protons. Only forms in which every ligand is whole and bonded to the reacting atom, and no other metal atom has moved by over 1.6 Å, were counted. Those counts include a deeper search, from new starts and with more moves of anions, for the surface with 1 tfac on its Y atom and 1 H on its O atoms. Molecules' shapes and spins were searched with the learned potential OrbMol-v2. DFT relaxed the lowest one or few of each, and its own lowest is given. A lower form may exist."}, "known_errors": ["This sort missed our check against whether acetylacetone etches oxide powders continuously, a little or not at all, which tests only an order. Over 9 cases, the energy of an atom's whole removal from one flat face in r²SCAN+rVV10 put 7 of 20 like pairs (35%) in the measured order, where the mark was 75% and chance gives 50%. So these energies alone don't tell which oxides an acid etches. No other acid was tested. Split afterwards, 4 of 6 pairs of one valence were right, but only 3 of the other 14. The likely reason is that these energies lack the entropy of the gas that is used up, and so favour a metal that takes more ligands.", "A search with twice the effort and another seed led DFT to a form of one of the changed surfaces over 0.1 eV lower in 11 of 46 repeated cases (by up to 1.33 eV). Those repeats were made without any deeper search. On halides, slabs with 1.5 to 2.1 times the atoms changed 12 cases' energies by 0.076 eV on average (2.1% of their mean size), and by at most 0.22. VASP, on the same structures and where it found the same total moments, changed 26 cases' energies by 0.035 eV on average (1.3% of their mean size), and by at most 0.18. A finer k-mesh changed 24 cases' energies by 0.007 eV on average (0.2% of their mean size), and by at most 0.08.", "With two or more ligands on the atom, one search alone can miss a far lower form. ", "Molecules and crystals passed our check of the changes between like cases, against measured or tabulated enthalpies, which include the vibrations that these energies lack. r²SCAN+rVV10's mean errors, with their shares of the enthalpies' mean size, were 0.17 eV (5%) for 19 sublimations of halides, 0.10 eV (9%) for 13 gaseous dimers and adducts, 0.31 eV (33%) for 9 gas reactions that each exchange two to four F for Cl (half of it from InF₃ alone) and 0.33 eV (35%) for 4 reactions that form gaseous acetylacetonates. In the first two groups its values mostly lie above the enthalpies. On r²SCAN+rVV10's structures the four shares were 4, 8, 50 and 52% in HSE06-D3(BJ); 11, 10, 39 and 46% in rev-vdW-DF2; 43, 42, 41 and 53% in RPBE; 4, 5, 35 and 24% in ωB97M-V.", "Energies are electronic ones, extrapolated to no smearing, with no zero-point, thermal or entropy terms and no spin–orbit coupling. They hold for this slab and coverage, and the slab's size wasn't varied for this case.", "These are differences between minima. No barrier was calculated, nor any decomposition of the ligands, and each gas is the one written molecule, though some would condense or form larger ones."], "values": [{"quantity": "energy to take up the last ligand from its acid", "definition": "[the starting surface] + Htfac → [the surface with 1 tfac on its Y atom and 1 H on its O atoms]", "eV": {"r²SCAN+rVV10": -3.46, "HSE06-D3(BJ)": -3.34, "rev-vdW-DF2": -2.95, "RPBE": -1.52, "ωB97M-V": -3.69}, "agreement": "The 4 methods with dispersion agree on the sign, and span 0.74 eV, or 21% of r²SCAN+rVV10's value. RPBE, without dispersion, has the same sign as r²SCAN+rVV10."}], "notes": ["In the search for the surface with 1 tfac on its Y atom and 1 H on its O atoms, the learned potential met a form 0.33 eV below its own lowest, in which a ligand was no longer bonded to the reacting atom, and which DFT didn't calculate. That form was passed over, so the state may be metastable."], "states": {"about": "All of these are r²SCAN+rVV10's, unless a key names another method. An atom's number is its place in the cell, and a bonded neighbour is any atom within about 1.3 times the sum of the covalent radii. A slab's gap and edges are those of the whole thin slab at its k-points, surface states and underside included, so they aren't the material's own. The dipole is the whole cell's, and is positive where its positive end is on top. Numbers differ from state to state. Positions are those of the reacting atom, its ligands and their bonded neighbours, or of the atoms around a vacancy, with the vacuum along +z.", "each": [{"state": "the starting surface", "formula": "Y₄₈O₇₂", "bonded_neighbours_Å": {"Y106": "O115 2.18, O80 2.20, O111 2.24, O109 2.24, O88 2.40"}, "bonds_that_tie_it_to_the_surface_Å": {"Y106": [2.18, 2.2, 2.24, 2.24, 2.4]}, "bader_charges_e": {"Y106": 2.19}, "gap_eV": {"r²SCAN+rVV10": 3.51, "HSE06-D3(BJ)": 4.38}, "band_edges_from_the_vacuum_eV": {"r²SCAN+rVV10": {"highest_filled": -5.7, "lowest_empty": -2.19}, "HSE06-D3(BJ)": {"highest_filled": -6.37, "lowest_empty": -1.99}}, "dipole_e_Å": 0.0, "positions_Å": "O80 9.28 3.36 11.06; O88 9.46 0.75 12.39; Y106 9.36 3.00 13.22; O109 7.29 2.23 13.59; O111 9.39 5.20 13.59; O115 11.37 2.33 13.72"}, {"state": "the surface with 1 tfac on its Y atom and 1 H on its O atoms", "formula": "Y₄₈C₅H₅O₇₄F₃", "other_starts_relaxed_by_dft_lie_higher_by_eV": [0.0, 0.03, 0.15], "bonded_neighbours_Å": {"Y106": "O115 2.15, O80 2.23, O111 2.24, O109 2.25, O88 2.43, O130 2.65", "H135": "O118 0.96"}, "bonds_that_tie_it_to_the_surface_Å": {"Y106": [2.15, 2.23, 2.24, 2.25, 2.43]}, "ligands'_bonds_to_metal_atoms_Å": ["tfac: O121–Y97 2.51, O121–Y103 2.83, F124–Y97 2.59, O130–Y103 2.71, O130–Y106 2.65"], "rise_from_its_starting_place_Å": 0.03, "bader_charges_e": {"Y106": 2.21, "O121": -1.25, "O130": -1.26, "sum over the ligands": -0.92}, "gap_eV": {"r²SCAN+rVV10": 2.46, "HSE06-D3(BJ)": 3.54}, "band_edges_from_the_vacuum_eV": {"r²SCAN+rVV10": {"highest_filled": -5.3, "lowest_empty": -2.83}, "HSE06-D3(BJ)": {"highest_filled": -5.96, "lowest_empty": -2.43}}, "dipole_e_Å": 0.43, "positions_Å": "O80 9.26 3.37 11.06; O88 9.46 0.75 12.32; Y97 9.70 -3.36 12.86; Y103 11.34 0.22 13.30; Y106 9.34 2.99 13.26; O109 7.25 2.22 13.54; O111 9.37 5.21 13.62; O115 11.39 2.41 13.55; O118 13.17 -1.05 14.28; O121 9.75 -1.65 14.70; C122 8.72 -1.57 15.41; C123 8.03 -2.90 15.79; F124 8.59 -3.95 15.12; F125 8.13 -3.17 17.09; F126 6.71 -2.94 15.48; C127 8.10 -0.45 15.95; C128 8.62 0.88 15.86; C129 7.93 1.94 16.67; O130 9.62 1.17 15.16; H131 7.20 -0.60 16.53; H132 8.15 1.78 17.73; H133 6.85 1.87 16.54; H134 8.28 2.93 16.38; H135 13.28 -1.22 15.22"}, {"state": "Htfac", "formula": "C₅H₅O₂F₃", "bonded_neighbours_Å": {"H1": "O11 1.02"}, "bader_charges_e": {"H1": 0.65, "O11": -1.19}}]}, "run_times": ["r²SCAN+rVV10 relaxation in our DFT code, with the learned potential PET-MAD choosing the steps, 5 runs (120 to 135 atoms): 65 to 165 s each on 16 vCPUs (AMD EPYC, Intel Xeon).", "r²SCAN+rVV10 single point in our DFT code, with a search for lower electronic states, 5 runs (120 to 135 atoms): 175 to 591 s each on 16 vCPUs (AMD EPYC, Intel Xeon).", "search for low forms with the learned potential PET-MAD and D3(BJ), 4 runs (122 to 135 atoms): 1,463 to 3,117 s each on 16 vCPUs (AMD EPYC, Intel Xeon).", "search for low forms with the learned potential PET-MAD and D3(BJ) (120 atoms): 2,345 s on 32 vCPUs (AMD EPYC).", "rev-vdW-DF2 single point in our DFT code, with a search for lower electronic states, 2 runs (120 to 135 atoms): 75 to 128 s each on 16 vCPUs (AMD EPYC, Intel Xeon).", "RPBE single point in our DFT code, with a search for lower electronic states, 2 runs (120 to 135 atoms): 46 to 60 s each on 16 vCPUs (AMD EPYC).", "HSE06-D3(BJ) single point in our DFT code, with a search for lower electronic states (120 atoms): 18 s on one H200.", "ωB97M-V single point in our DFT code, with a search for lower electronic states (120 atoms): 44 s on one H200.", "HSE06-D3(BJ) single point in our DFT code, with a search for lower electronic states (135 atoms): 23 s on one H100.", "ωB97M-V single point in our DFT code, with a search for lower electronic states (135 atoms): 68 s on one H100.", "search for a molecule's low forms with the learned potential OrbMol-v2 (15 atoms): 101 s on 8 vCPUs (AMD EPYC).", "r²SCAN+rVV10 relaxation of a molecule in our DFT code, with the learned potential OrbMol-v2 choosing the steps (15 atoms): 47 s on 16 vCPUs (AMD EPYC).", "r²SCAN+rVV10 single point of a molecule in our DFT code, with a search for lower electronic states (15 atoms): 43 s on 16 vCPUs (AMD EPYC).", "rev-vdW-DF2 single point of a molecule in our DFT code, with a search for lower electronic states (15 atoms): 20 s on 16 vCPUs (AMD EPYC).", "RPBE single point of a molecule in our DFT code, with a search for lower electronic states (15 atoms): 10 s on 16 vCPUs (AMD EPYC).", "HSE06-D3(BJ) single point of a molecule in our DFT code, with a search for lower electronic states (15 atoms): 19 s on one H200.", "ωB97M-V single point of a molecule in our DFT code, with a search for lower electronic states (15 atoms): 22 s on one H200."]}